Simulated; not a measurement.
{"formula": "Sc2CoAl4Si2", "space_group": "I4/mmm", "property": "optical response and colour of a metal", "method": {"name": "r²SCAN", "program": "dft", "known_error": "In our tests on 21 metals, its reflectance near 633 nm missed the measured one by 4 percentage points in the median, but by 19 to 28 in copper, TiN and AuAl₂, and in an earlier test by 38 in VN."}, "notes": ["The spectrum is that of independent particles, without local fields or spin–orbit coupling. The free electrons' damping isn't calculated, but taken as 0.1 eV. The transitions between bands are smeared by 0.1 eV, and their lifetimes, which would smooth peaks and dips, are left out.", "A reflectance is a flat surface's at normal incidence, and the colour is that of its mirror reflection in daylight. They and ε are means over polarisations. The film is free-standing and has that mean ε, and the sunlight is AM1.5G. The sphere is far smaller than the wavelength, and a value for a range is a mean over photon energy. The dip is the lowest clear local minimum from 390 to 750 nm, and its place is only rough.", "The lowest plasmon is taken as the first energy at which ε₁ rises through zero with an ε₂ under 2, or under 5 if that zero is sharp. The strongest peak of energy loss can lie far higher. Over 8 eV ε₁ often grazes zero, so the plasmon can be many eV wide, and another zero could have counted. Its energy hasn't been tested against measurement."], "values": {"unscreened_plasma_energy_of_free_electrons_eV": 3.12, "least_unscreened_plasma_energy_over_polarisations_eV": 2.01, "polarisation_of_plasmon_and_onset": "across c", "lowest_plasmon_eV": 16.6, "interband_onset_eV": null, "reflectance_percent": {"450 nm": 45, "550 nm": 46, "633 nm": 46, "650 nm": 46}, "permittivity_at_633_nm": {"ε1": 6.7, "ε2": 17}, "dip_in_reflectance": {"wavelength_nm": 470, "reflectance_percent": 44}, "interband_ε2": {"0.5 eV": 24, "0.75 eV": 26, "1 eV": 22, "1.25 eV": 24, "1.5 eV": 21, "2 eV": 17, "3 eV": 17, "5 eV": 15}, "colour_CIELAB": {"L*": 74, "a*": 0, "b*": 1, "C*": 1}, "sunlight_absorbed_by_an_opaque_piece_percent": 50, "daylight_through_a_10_nm_film_percent": 27, "width_of_hyperbolic_range_eV": 0.13, "absorption_of_a_small_sphere_in_water_um2_per_um3": {"400 to 700 nm": 12, "700 to 1350 nm": 5.4}, "mean_interband_ε2_from_800_to_2500_nm": 24}, "structure": {"cell": {"a": 3.982, "c": 18.627}, "sites": [["Sc", "4e", 0, 0, 0.1857], ["Co", "2a", 0, 0, 0], ["Al", "8g", 0, 0.5, 0.0694], ["Si", "4e", 0, 0, 0.333]], "relaxed_in": "r²SCAN", "starting_structure": "a calculated one, made by putting other elements into a structure from the Materials Project or the Crystallography Open Database and relaxing it with the learned potential PET-OMat"}, "ground_state": {"method": "r²SCAN", "program": "dft", "energy_above_hull_meV_per_atom": 0, "magnetic_order": "none"}, "notes_on_the_results": {"notes": ["The free electrons' plasma energy is 3.12 eV (3.5 across c and 2.0 along c). The plasmon is given for light polarised across c, where the crystal conducts best. That polarisation's ε₁ first rises through zero at 0.79 eV, but with an ε₂ of 23 that is too damped to count as a plasmon. The lowest zero that is sharp, or has little loss, is the plasmon at 16.60 eV.", "For light polarised across c, the ε₂ of the transitions between bands is already over 1 at 0.3 eV, the lowest energy that is looked at, so no onset is given. A clear window, in which it stays under 1 just above the plasmon, is looked for only where the plasmon lies under 5 eV.", "At 633 nm, by axis, ε is 7.8 + 15i across c and 4.4 + 23i along c. Depending on the polarisation, it reflects 43% across c and 53% along c, a contrast of 10 points.", "The absorption of a small sphere of it in water has no strong, clear peak between 0.5 and 5 eV, but rises to 38 μm² per μm³ by 5 eV. The sphere's plasmon needs ε₁ near −3.5 and a small ε₂.", "From 0.37 eV to 0.50 eV the crystal is hyperbolic: ε₁ is negative for one polarisation and positive for another, and in both larger in size than ε₂. The loss matters least at 0.40 eV, where ε is −67 + 49i across c and 26 + 18i along c. Its lower end is set by the positive ε₁, and just beyond it ε is 17 + 19i along c. Its upper end is set by the negative ε₁, and just beyond it ε is −31 + 31i across c."]}, "run_times": {"this_property": ["r²SCAN single point with independent-particle optics (9 atoms, 512 k-points, 60 empty bands): 14 min on 4 vCPUs (AMD EPYC)."]}}